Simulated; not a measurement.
{"formula": "Mg2GeSe4", "space_group": "Pnma", "property": "point defect", "of": {"defect": "F on Se's site", "site": ["Se", "8d", 0.168, 0.5157, 0.2458]}, "method": {"name": "HSE06 supercell at one k-point, with the atoms held where r²SCAN left them after a search in PBEsol, and corrected for its size", "program": "VASP 6.6.1, with our DFT code for the band gap and the permittivities, and pydefect 0.10.1 for the correction", "known_error": "Twenty donors' levels were 0.13 eV from measured ones on average, but the eight deeper than 0.1 eV were 0.3 off and the worst 1.2."}, "notes": ["Only the nearest neighbours are listed, so longer bonds may be left out.", "The remaining notes are on the crystal's structure and ground state.", "The gap in r²SCAN is typically 20 to 30% too narrow, by our tests."], "caution": "Some of these results are doubtful; see the notes after them.", "values": {"host_band_gap_eV": 2.43, "stable_charges": [1, -1], "further_charges_may_be_stable": true, "transition_levels": [{"charges": "+1/-1", "above_valence_band_eV": 1.4, "below_conduction_band_eV": 1.02}]}, "structure": {"cell": {"a": 13.503, "b": 7.856, "c": 6.341}, "sites": [["Mg", "4a", 0, 0, 0], ["Mg", "4c", 0.2312, 0.25, 0.4968], ["Ge", "4c", 0.4116, 0.25, 0.9108], ["Se", "4c", 0.0709, 0.25, 0.748], ["Se", "4c", 0.4073, 0.25, 0.2787], ["Se", "8d", 0.168, 0.5157, 0.2458]], "relaxed_in": "r²SCAN", "starting_structure": "a calculated one from the Materials Project"}, "ground_state": {"method": "r²SCAN", "program": "our DFT code", "energy_above_hull_meV_per_atom": 0, "magnetic_order": "none"}, "notes_on_the_results": {"notes": ["Charges from +1 to −1 were calculated, in a supercell of 56 atoms whose images lie 10.1 Å apart. There, at one mean-value k-point, away from Γ, VASP relaxed 14 defect structures with PBEsol, and then, with r²SCAN, the best at each charge that the defect held. A relaxation stops, often at its first step in the second functional, once it is predicted to gain under 4 meV more in the first or 8 meV in the second, and that gain is counted. One that runs out of steps may have up to 50 meV left. The size correction (after Kumagai and Oba) uses a static permittivity of 9.8 to 11.5 by axis. Of three sites it is on the one that is lowest at a charge of +1, by 0.03 and 0.07 eV in PBEsol. Its other charges were started only there, and on another site its levels may differ.", "VASP then ran HSE06 on three of the defect's structures and on the perfect cell, with the atoms held. Those are the states that were stable in r²SCAN or might become so, and the hybrid hasn't tested any other charge. The valence-band top is the perfect cell's highest level, moved by r²SCAN's step from its k-point to the true top, and the gap of 2.4 eV is HSE06's by our DFT code.", "As the Fermi level rises through the gap, the defect's charge goes from +1 to −1. (+1/−1) lies 1.40 eV above the valence-band top and 1.02 eV below the conduction-band bottom. It takes more than one electron at once, but there the charge 0 lies 0.03 eV higher, so near that a negative U isn't shown.", "Counting from the valence-band top, the study from r²SCAN's energies, in the same gap, has (+1/0) at 1.32 eV; (0/−1) at 1.38 eV.", "At a charge of +1, it has 1 Ge at 1.95 Å and 2 Mg at 2.18 to 2.93 Å, where Se had 1 Ge at 2.38 Å and 3 Mg at 2.76 to 2.78 Å (of which 1 Mg is now 3.75 Å away), and lies 0.8 Å off the site. At a charge of −1, it has 2 Mg at 1.93 to 1.96 Å, where Se had 1 Ge at 2.38 Å and 3 Mg at 2.76 to 2.78 Å (of which 1 Mg is now 4.04 Å away and 1 Ge is now 2.92 Å away), and lies 1.2 Å off the site.", "HSE06 often makes so wide a gap too narrow, by a few tenths of an eV or, in the widest, by over 2 eV, so levels may lie further from one edge or both than is given, and one just inside the true gap may be missed.", "The remaining notes are on the crystal's structure and ground state.", "Learned potentials relaxed some other structures of this formula and put them higher, and DFT didn't calculate them, so one may still be lower."]}, "run_times": {"this_property": ["Our DFT code, r²SCAN single point (28 atoms, 18 k-points): 24 s on 4 vCPUs (AMD EPYC).", "Our DFT code, HSE06 single point with band energies (28 atoms, 18 k-points, bands at 1 k-point): 2.7 min on 32 vCPUs (AMD EPYC).", "Our DFT code, r²SCAN single point with band energies (28 atoms, 32 k-points, bands at 4 k-points): 13 s on 16 vCPUs (AMD EPYC).", "Our DFT code, r²SCAN DFPT Γ-point phonons, permittivity and Born charges with their ground state (28 atoms, 24 k-points, further k-points of its own for the field's response): 5.5 min on 16 vCPUs (AMD EPYC).", "pydefect, finite-size charge corrections, 14 runs: 2 to 3 s each on 4 vCPUs, summing to 35 s.", "Its runs, timed or not, include those on the perfect crystal, and the semilocal search for the defect's structures."]}}